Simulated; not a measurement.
{"formula": "CaMg6MnO8", "space_group": "P4/mmm", "property": "effective masses", "method": {"name": "r²SCAN+U without spin–orbit coupling or phonons, as the bare bands' conductivity masses, averaged over each edge's carriers at 300 K", "program": "The DFT code and BoltzTraP2 26.3.1", "known_error": "We have no test on magnets, whose masses depend strongly on the functional and the U."}, "notes": ["A carrier's mass is the harmonic mean over directions.", "The distance to the next band is the least at one k-point, among the states within 0.1 eV of the edge.", "The moments are held in their order, which a real crystal may have lost at 300 K. Another order, even of nearly the same energy, can halve or double a heavy mass.", "Values are capped at 50 mₑ. A heavier mass is only rough, and the interpolation's noise can make it far too light.", "The calculated cell is nearly 16 copies of a smaller one. That folds the bands, so the next band can be the same one, brought from another wavevector.", "These masses can depend strongly on the U, and with the same U two codes differed by a quarter in one of our tests. Real carriers in such a crystal may hop as small polarons, which are left out.", "The remaining notes are on the crystal's structure and ground state.", "In our tests on oxides of divalent Mn or Ni, the gap in r²SCAN with a U was mostly too narrow, by up to 1.8 eV.", "r²SCAN+U can choose the wrong magnetic order, or give one to a crystal that really has none."], "caution": "The crystal's structure or ground state is in some doubt; see the notes after the results.", "values": {"electron_mass_mₑ": 0.36, "electron_density_of_states_mass_mₑ": 0.35, "effective_density_of_conduction_states_at_300_K_per_cm3": 5.3e+18, "distance_to_the_next_conduction_band_of_its_spin_eV": 0.86, "hole_mass_mₑ": 2.5, "hole_masses_by_direction_mₑ": {"in the ab plane": 1.7, "along c": "over 50"}, "hole_density_of_states_mass_mₑ": 7.0, "effective_density_of_valence_states_at_300_K_per_cm3": 4.6e+20, "distance_to_the_next_valence_band_of_its_spin_eV": 0.17}, "structure": {"cell": {"a": 4.349, "c": 8.632}, "sites": [["Ca", "1a", 0, 0, 0], ["Mg", "1b", 0, 0, 0.5], ["Mg", "1d", 0.5, 0.5, 0.5], ["Mg", "4i", 0, 0.5, 0.2593], ["Mn", "1c", 0.5, 0.5, 0], ["O", "2e", 0, 0.5, 0.5], ["O", "2f", 0, 0.5, 0], ["O", "2g", 0, 0, 0.265], ["O", "2h", 0.5, 0.5, 0.2591]], "relaxed_in": "r²SCAN+U (U = 1.7 eV on Mn)", "starting_structure": "a calculated one from the Materials Project"}, "ground_state": {"method": "r²SCAN+U", "program": "dft", "energy_above_hull_meV_per_atom": 75, "magnetic_order": "antiferromagnetic"}, "notes_on_the_results": {"notes": ["Holes: 1.70 mₑ in the ab plane and over 1600 along c, with a harmonic mean of 2.55. Their density-of-states mass, with all bands and valleys, is 6.95 mₑ. At the edge's own wavevector, the next band of its spin lies 0.30 eV lower. Among the states within 0.1 eV of the edge, that vertical distance falls to about 0.17 eV.", "The remaining notes are on the crystal's structure and ground state.", "Learned potentials relaxed some other structures of this formula and put them higher, and DFT didn't calculate them, so one may still be lower."]}, "run_times": {"this_property": ["r²SCAN+U single point with band energies, 7 runs (32 atoms, 108 k-points, spin-polarised): from 15 s (bands at 1 k-point) to 1.8 min (bands at 320 k-points) on 16 vCPUs (AMD EPYC), summing to 5.5 min.", "BoltzTraP2, band interpolation and Boltzmann transport (32 atoms, 6 bands, 345 irreducible k-points): 7 s on 4 vCPUs (AMD EPYC).", "Together these used 88 vCPU-minutes."]}}